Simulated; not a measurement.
{"formula": "MnRhZn6", "space_group": "Fm-3m", "property": "relaxed structure and formation energy", "method": {"name": "r²SCAN", "program": "dft", "known_error": "On magnetic metals in our tests, it missed measured formation enthalpies by 0.08 eV per atom and volumes by 2% on average. Its competing phases and elements may have used any of our builds. Put on one zero, their energies agreed within 0.13 meV per atom in nine of ten, but about one magnetic run in fifty ended in another state."}, "notes": ["A learned potential took the relaxation's first steps, and DFT finished it. No distortion of lower symmetry was looked for, except any that an order of spins or orbitals brings, so the crystal may be unstable against one.", "The hull is built from a list of measured and predicted phases of these elements, in the same method. Most of those were relaxed by a learned potential and then loosely by DFT, which in a few left the potential's cell as it was.", "In our tests the cohesive energies of 22 transition metals missed by 0.4 eV per atom on average, and a compound carries its elements' errors in proportion.", "The states at the Fermi level are averaged over about 0.1 eV.", "The formation energy is relative to antiferromagnetic δ-Mn (lower in r²SCAN than its usual form), fcc Rh and hcp Zn.", "Our list of phases has no other structure of this formula, so none was compared.", "A non-collinear magnetic order, of which none was calculated, may be lower.", "r²SCAN can give a metal moments that are too large, or that the real one lacks, and can choose the wrong order."], "caution": "Some of these results are doubtful; see the notes after them.", "values": {"formation_energy_eV_per_atom": -0.216, "energy_above_hull_meV_per_atom": 29, "cohesive_energy_eV_per_atom": 2.4, "band_gap_eV": 0.0, "states_at_fermi_level_per_eV_per_atom": 0.43, "unenhanced_sommerfeld_coefficient_mJ_per_K2_per_mol_of_atoms": 1.01, "density_g_per_cm3": 8.41, "volume_Å3_per_atom": 13.58, "magnetic_order": "antiferromagnetic", "kind_of_order_is_decided_in_this_method": true, "net_moment_μB_per_formula_unit": 0.0, "dimensions_of_bonding": 3, "is_polar": false, "nearest_neighbours_Å": {"Mn–Zn": 2.68, "Rh–Zn": 2.68}, "neighbours": {"Mn": "12 Zn at 2.68 Å [cuboctahedron]", "Rh": "12 Zn at 2.68 Å [cuboctahedron]", "Zn": "2 Mn at 2.68 Å, 2 Rh at 2.68 Å and 8 Zn at 2.68 Å [cuboctahedron]"}, "shortest_distances_of_other_pairs_Å": {"Mn–Rh": 3.79}, "lowest_mixture_of_other_formulas": [{"formula": "Rh2Zn11", "space_group": "I-43m", "share_of_atoms": 0.65, "formation_energy_eV_per_atom": -0.275, "structure_is_from": "the Materials Project"}, {"formula": "MnZn", "space_group": "Pm-3m", "share_of_atoms": 0.25, "formation_energy_eV_per_atom": -0.111, "structure_is_from": "the Materials Project"}, {"formula": "RhZn3", "space_group": "I4/mmm", "share_of_atoms": 0.1, "formation_energy_eV_per_atom": -0.386, "structure_is_from": "Alexandria"}], "energy_above_that_mixture_meV_per_atom": 29}, "structure": {"cell": {"a": 7.575}, "sites": [["Mn", "4a", 0, 0, 0], ["Rh", "4b", 0.5, 0.5, 0.5], ["Zn", "24d", 0, 0.25, 0.25]], "relaxed_in": "r²SCAN", "before_relaxation": {"source": "a calculated one, made by putting other elements into a structure from the Materials Project or the Crystallography Open Database and relaxing it with the learned potential PET-OMat", "space_group": "Fm-3m", "cell": {"a": 7.583}, "sites": [["Mn", "4a", 0, 0, 0], ["Rh", "4b", 0.5, 0.5, 0.5], ["Zn", "24d", 0, 0.25, 0.25]]}}, "notes_on_the_results": {"notes": ["In its magnetic order, a distortion strains the crystal by up to 0.6%, which is averaged out in the structure that is given."]}, "run_times": {"relaxation_and_ground_state": ["r²SCAN single point, 10 runs (spin-polarised): from 4 s (8 atoms, 7×7×7 k-mesh, light settings) to 48 s (8 atoms, 9×9×9 k-mesh) on 4 vCPUs, summing to 3.9 min.", "r²SCAN relaxation, 2 runs (spin-polarised): 3 s (8 atoms, 7×7×7 k-mesh, 5 steps) and 4 s (16 atoms, 392 k-points, 4 steps) on one H100 GPU.", "r²SCAN single point with band energies (16 atoms, 392 k-points, bands at 100 k-points, spin-polarised): 4 s on one H100 GPU.", "Together these used 15 vCPU-minutes and 11 s of an H100."]}}